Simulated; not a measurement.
{"formula": "Nb3Ir2In3", "space_group": "P-62m", "property": "electric field gradients and quadrupole couplings", "method": {"name": "r²SCAN", "program": "dft", "known_error": "These runs use's own PAW data, which differ from the ground state's."}, "notes": ["The gradients are for atoms at rest. Vzz is the tensor's principal value of largest size. A coupling is the size of eQVzz/h, for the isotope's tabulated quadrupole moment Q (Stone, IAEA, INDC(NDS)-0833, 2021).", "Spin–orbit coupling is left out, which can move the gradients at and beside Ir and In. In our tests it moved some heavy elements' by next to nothing, and Bi's in Bi₂Se₃ by over half."], "caution": "Some of these results are doubtful; see the notes after them.", "structure": {"cell": {"a": 7.595, "c": 2.935}, "sites": [["Nb", "3f", 0.3976, 0, 0], ["Ir", "2d", "1/3", "2/3", 0.5], ["In", "3g", 0.7595, 0, 0.5]], "relaxed_in": "r²SCAN", "starting_structure": "a calculated one from the Alexandria database"}, "values": {"sites": {"Nb": {"Vzz_1e21_V_per_m2": 15.1, "asymmetry": 0.28, "isotope": "93Nb", "quadrupole_coupling_size_MHz": 117, "highest_NQR_line_MHz": 19.3}, "Ir": {"Vzz_1e21_V_per_m2": -3.1, "asymmetry": 0.0, "Vzz_axis": "along c (towards a neighbouring Ir)", "isotope": "191Ir", "quadrupole_coupling_size_MHz": 61.1, "highest_NQR_line_MHz": 30.6}, "In": {"Vzz_1e21_V_per_m2": -11.1, "asymmetry": 0.55, "isotope": "115In", "quadrupole_coupling_size_MHz": 208, "highest_NQR_line_MHz": 33.8}}}, "ground_state": {"method": "r²SCAN", "program": "dft", "energy_above_hull_meV_per_atom": 53, "magnetic_order": "none"}, "notes_on_the_results": {"notes": ["By Löwdin's projections in the DFT code, Ir's d orbitals hold 7.92 electrons, and dxy + dx²−y² − (dxz + dyz)/2 − dz² is +0.10, with z along the axis of Vzz. These counts move charge from anions to cations, so they compare only between sites with like neighbours, and to about 0.03 electron. A positive imbalance makes Vzz more positive, but uneven p orbitals, which aren't counted, often outweigh it.", "The gradient at Ir is less sure than the known error says.", "At Nb and In, a coarser mesh of k-points may change the gradient by up to a quarter, or by 0.04 × 10²¹ V/m² where it is small."]}, "run_times": {"this_property": ["r²SCAN single point with electric field gradients (8 atoms, 3,388 k-points): 88 s on 4 vCPUs (Intel Xeon).", "r²SCAN single point with electric field gradients on a coarser k-mesh as a check (8 atoms, 1,782 k-points): 76 s on 4 vCPUs (Intel Xeon).", "r²SCAN single point (8 atoms, 833 k-points): 41 s on 4 vCPUs (Intel Xeon).", "Together these used 14 vCPU-minutes."]}}